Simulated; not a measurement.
{"formula": "Tl5Se2I", "space_group": "I4/mcm", "property": "dielectric response", "method": {"name": "r²SCAN perturbation theory for the field, and r²SCAN+rVV10 finite displacements for the vibrations, at 0 K", "program": "dft", "known_error": "In our tests against measurements, in r²SCAN, electronic permittivities of main-group and closed-shell compounds were typically 4% too high (65 crystals), and static ones from 20 to 40 were 16% off (20, mostly measured at room temperature)."}, "notes": ["In our tests on crystals that have gaps under 1.5 eV and no Pb or Bi, the electronic permittivity was up to 40% off.", "The indices and the reflectance, at normal incidence, hold well below the gap and above the vibrations, and the polarisability is by Clausius and Mossotti's relation. A single permittivity is a mean over directions, and the single index and the reflectance follow from the mean electronic permittivity. The principal indices are listed lowest first, and the birefringence is their spread.", "Tensors have x along a and y in the plane of a and b, and a Born tensor is that of the atom at its site's listed position, with a row for each direction of the field. An element's sites are numbered in the structure's order.", "The listed frequencies are harmonic, at Γ and transverse, with each degenerate set given once. Stability away from Γ wasn't calculated.", "The values leave out spin–orbit coupling.", "The remaining notes are on the crystal's structure and ground state.", "Without spin–orbit coupling, a narrow gap in r²SCAN+rVV10 of a compound of Sb, Te, Hg or Tl can be too wide as well as too narrow.", "With spin–orbit coupling a gap in r²SCAN+rVV10 is usually too narrow, so it needn't be nearer the real one than the gap without."], "caution": "Some of these results are doubtful; see the notes after them.", "values": {"static_permittivity": 33.7, "electronic_permittivity": 11.1, "ionic_permittivity": 22.5, "refractive_index": 3.34, "principal_refractive_indices": [3.244, 3.386, 3.386], "birefringence": 0.141, "reflectance_below_the_gap": 0.291, "electronic_polarisability_Å3_per_formula_unit": 46.8, "static_permittivity_tensor": [[38.7, 0, 0], [0, 38.7, 0], [0, 0, 23.6]], "electronic_permittivity_tensor": [[11.5, 0, 0], [0, 11.5, 0], [0, 0, 10.5]], "born_charges_e": [{"site": "Tl1", "mean": 2.17, "tensor": [[2.43, 0.21, 0], [-0.21, 2.43, 0], [0, 0, 1.64]]}, {"site": "Tl2", "mean": 2.06, "tensor": [[2.19, 0.04, 0.03], [0.04, 2.19, 0.03], [0.09, 0.09, 1.8]]}, {"site": "Se", "mean": -3.92, "tensor": [[-4.39, -0.57, 0], [-0.57, -4.39, 0], [0, 0, -2.97]]}, {"site": "I", "mean": -2.59, "tensor": [[-2.43, 0, 0], [0, -2.43, 0], [0, 0, -2.91]]}], "infrared_active_frequencies_cm-1": [29, 31, 43, 45, 51, 57, 65, 76, 81, 94, 98], "permittivity_that_each_adds": [1.43, 0.02, 0.52, 0.41, 0.11, 3.61, 9.1, 1.97, 1.57, 2.53, 1.23], "other_optical_frequencies_cm-1": [30, 33, 34, 36, 37, 37, 40, 40, 47, 51, 58, 63, 65, 66, 73, 85, 85, 86, 100, 106, 115, 126], "highest_polar_longitudinal_frequency_cm-1": 131}, "structure": {"cell": {"a": 8.671, "c": 13.521}, "sites": [["Tl", "4c", 0, 0, 0], ["Tl", "16l", 0.1436, 0.6436, 0.1399], ["Se", "8h", 0.3385, 0.8385, 0], ["I", "4a", 0, 0, 0.25]], "relaxed_in": "r²SCAN+rVV10", "starting_structure": "a calculated one from the Materials Project"}, "ground_state": {"method": "r²SCAN+rVV10", "program": "dft", "energy_above_hull_meV_per_atom": 0, "magnetic_order": "none"}, "notes_on_the_results": {"notes": ["The least direct gap is only 0.91 eV in r²SCAN+rVV10, whose gaps are usually too narrow, so the electronic permittivity and the figures that grow with it may be too large. In our tests r²SCAN's ε∞ was 7% above measurement in GaAs, but 29% in Cu₂O, whose band edge has d states.", "Of the 22.5 that the ions add to the mean permittivity, 9.10 comes from the vibration at 65 cm⁻¹ (kinetic energy 63% Tl and 30% Se), 3.61 from that at 57 cm⁻¹ (53% I and 41% Tl) and 2.53 from that at 94 cm⁻¹ (67% Se and 26% Tl). The lowest vibration that adds 0.1 or more is at 29 cm⁻¹ (71% Tl and 28% I), and adds 1.43. The polar vibrations' mean frequency, weighted by what each adds and taken over inverse squares, is 59 cm⁻¹.", "The lowest optical vibration's kinetic energy is 71% Tl and 28% I, and the highest one's 92% Se.", "The structure's symmetry forbids piezoelectricity."]}, "run_times": {"this_property": ["r²SCAN+rVV10 finite-difference Γ-point phonons with their ground state (16 atoms, 75 k-points): 2.5 min on 16 vCPUs (Intel Xeon).", "r²SCAN DFPT permittivity and Born charges with their ground state (16 atoms, 75 k-points, further k-points of its own for the field's response): 92 s on 16 vCPUs (AMD EPYC).", "Together these used 64 vCPU-minutes."]}}